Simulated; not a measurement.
{"formula": "AgGa4Bi", "space_group": "C2/m", "property": "relaxed structure and formation energy", "method": {"name": "r²SCAN", "program": "dft", "known_error": "On alloys and other crystals with few anions or none in our tests, it missed measured formation enthalpies by 0.05 eV per atom and volumes by 1.5% on average. Its competing phases and elements may have used any of our builds. Put on one zero, their energies agreed within 0.13 meV per atom in nine of ten, but about one magnetic run in fifty ended in another state."}, "notes": ["The values with spin–orbit coupling rest on a further run, with no atom moved. All the others leave it out.", "The hull is built from a list of measured and predicted phases of these elements, in the same method. Most of those were relaxed by a learned potential and then loosely by DFT, which in a few left the potential's cell as it was.", "In our tests the cohesive energies of 22 transition metals missed by 0.4 eV per atom on average, and a compound carries its elements' errors in proportion.", "Without spin–orbit coupling, which lowers free atoms of Tl, Pb, Bi and Po, the cohesive energy is too high.", "The states at the Fermi level are averaged over about 0.1 eV.", "A label such as Ga1 counts that element's sites, in the structure's order.", "The formation energy is relative to fcc Ag, α-Ga and rhombohedral Bi.", "Our list of phases has no other structure of this formula, so none was compared."], "structure": {"cell": {"a": 12.766, "b": 6.354, "c": 6.506, "beta": 106.28}, "sites": [["Ag", "4i", 0.0784, 0, 0.3683], ["Ga", "4g", 0, 0.2472, 0], ["Ga", "4i", 0.208, 0, 0.1185], ["Ga", "8j", 0.0878, 0.2997, 0.6903], ["Bi", "4i", 0.273, 0, 0.7365]], "relaxed_in": "r²SCAN", "before_relaxation": {"source": "a calculated one from the Alexandria database", "space_group": "C2/m", "cell": {"a": 12.845, "b": 6.344, "c": 6.593, "beta": 105.49}, "sites": [["Ag", "4i", 0.0771, 0, 0.365], ["Ga", "4g", 0, 0.2598, 0], ["Ga", "4i", 0.2036, 0, 0.1011], ["Ga", "8j", 0.0938, 0.2964, 0.6878], ["Bi", "4i", 0.282, 0, 0.7252]]}}, "values": {"formation_energy_eV_per_atom": 0.105, "energy_above_hull_meV_per_atom": 116, "cohesive_energy_eV_per_atom": 2.65, "band_gap_eV": 0.0, "states_at_fermi_level_per_eV_per_atom": 0.29, "unenhanced_sommerfeld_coefficient_mJ_per_K2_per_mol_of_atoms": 0.69, "density_g_per_cm3": 7.81, "volume_Å3_per_atom": 21.11, "magnetic_order": "none", "formation_energy_with_spin_orbit_eV_per_atom": 0.114, "band_gap_with_spin_orbit_eV": 0.0, "states_at_fermi_level_with_spin_orbit_per_eV_per_atom": 0.31, "dimensions_of_bonding": 3, "is_polar": false, "nearest_neighbours_Å": {"Ga–Ga": 2.55, "Ag–Ga": 2.62, "Ga–Bi": 2.83}, "neighbours": {"Ag": "7 Ga (1 at 2.62, 4 at 2.80 and 2 at 2.81 Å), 1 Bi at 2.93 Å and 1 Ag at 2.98 Å", "Ga1": "6 Ga (2 at 2.59 and 4 at 2.99 to 3.21 Å), 2 Ag at 2.80 Å and 2 Bi at 3.34 Å", "Ga2": "1 Ag at 2.62 Å, 3 Bi (1 at 2.83 and 2 at 3.30 Å) and 4 Ga (2 at 2.85 and 2 at 2.99 Å)", "Ga3": "4 Ga at 2.55 to 2.85 Å, 2 Ag at 2.80 and 2.81 Å and 1 Bi at 2.98 Å", "Bi": "7 Ga at 2.83 to 3.34 Å and 1 Ag at 2.93 Å"}, "lowest_mixture_of_other_formulas": [{"formula": "Ga", "share_of_atoms": 0.444}, {"formula": "GaBi", "space_group": "F-43m", "share_of_atoms": 0.333, "formation_energy_eV_per_atom": -0.025, "structure_is_from": "the Materials Project"}, {"formula": "Ag3Ga", "space_group": "R3", "share_of_atoms": 0.222, "formation_energy_eV_per_atom": -0.014, "structure_is_by_analogy": true}], "energy_above_that_mixture_meV_per_atom": 116}, "notes_on_the_results": {"notes": ["DFT reaches this structure both by itself and after a learned potential has taken the relaxation's first steps. No distortion of lower symmetry was looked for, except any that an order of spins or orbitals brings, so the crystal may be unstable against one.", "No moments survive from a start with parallel spins."]}, "run_times": {"relaxation_and_ground_state": ["The learned potential PET-MAD, first guess at the structure, which DFT may not use (12 atoms): 12 s on 4 vCPUs (AMD EPYC).", "r²SCAN single point, 3 runs (12 atoms): from 9 s (147 k-points, light settings) to 11 s (48 k-points, spin-polarised) on 4 vCPUs (AMD EPYC), summing to 31 s.", "r²SCAN single point, 2 runs (12 atoms): 6 s (147 k-points, spin-polarised, light settings) and 9 s (384 k-points) on 16 vCPUs (AMD EPYC).", "r²SCAN relaxation, 3 runs (12 atoms): from 10 s (60 k-points, 6 steps) to 74 s (384 k-points, 7 steps) on 16 vCPUs (Intel Xeon), summing to 2.2 min.", "r²SCAN single point with band energies (12 atoms, 180 k-points, bands at 287 k-points): 11 s on 16 vCPUs (AMD EPYC).", "r²SCAN single point with density of states (12 atoms, 75 k-points, 600-point k-mesh for the density of states): 6 s on 16 vCPUs (AMD EPYC).", "r²SCAN+SOC single point with density of states (12 atoms, 75 k-points, 600-point k-mesh for the density of states): 55 s on 16 vCPUs (Intel Xeon).", "Together these used 61 vCPU-minutes."]}}